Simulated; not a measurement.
{"formula": "La3TiSb5", "space_group": "P6_3/mcm", "property": "relaxed structure and formation energy", "method": {"name": "r²SCAN+rVV10", "program": "dft", "known_error": "On compounds with a large volume per atom in our tests, it missed measured formation enthalpies by 0.06 eV per atom and volumes by 1.7% on average. Its competing phases and elements may have used one too. Put on one zero, their energies agreed within 0.13 meV per atom in nine of ten, but about one magnetic run in fifty ended in another state."}, "notes": ["A learned potential took the relaxation's first steps, and DFT finished it. No distortion of lower symmetry was looked for, except any that an order of spins or orbitals brings, so the crystal may be unstable against one.", "The values with spin–orbit coupling rest on a further run, with no atom moved. All the others leave it out.", "The hull is built from a list of measured and predicted phases of these elements, in the same method. Most of those were relaxed by a learned potential and then loosely by DFT, which in a few left the potential's cell as it was.", "In our tests the cohesive energies of 22 transition metals missed by 0.4 eV per atom on average, and a compound carries its elements' errors in proportion.", "The states at the Fermi level are averaged over about 0.1 eV.", "A label such as Sb1 counts that element's sites, in the structure's order.", "Our list of phases has no other structure of this formula, so none was compared."], "values": {"formation_energy_eV_per_atom": -1.186, "energy_above_hull_meV_per_atom": 0, "cohesive_energy_eV_per_atom": 4.69, "band_gap_eV": 0.0, "states_at_fermi_level_per_eV_per_atom": 0.31, "unenhanced_sommerfeld_coefficient_mJ_per_K2_per_mol_of_atoms": 0.73, "density_g_per_cm3": 7.16, "volume_Å3_per_atom": 27.64, "magnetic_order": "none", "formation_energy_with_spin_orbit_eV_per_atom": -1.193, "band_gap_with_spin_orbit_eV": 0.0, "states_at_fermi_level_with_spin_orbit_per_eV_per_atom": 0.3, "dimensions_of_bonding": 3, "is_polar": false, "nearest_neighbours_Å": {"Ti–Sb": 2.85, "Sb–Sb": 3.14, "La–Sb": 3.21}, "neighbours": {"La": "9 Sb at 3.21 to 3.54 Å and 2 La at 3.87 Å", "Ti": "6 Sb at 2.85 Å and 2 Ti at 3.14 Å", "Sb1": "2 Sb at 3.14 Å and 6 La at 3.37 Å", "Sb2": "2 Ti at 2.85 Å (67° apart) and 5 La (2 at 3.21, 2 at 3.39 and 1 at 3.54 Å)"}, "shortest_distances_of_other_pairs_Å": {"La–Ti": 3.98}, "lowest_mixture_of_other_formulas": [{"formula": "LaTiSb3", "space_group": "Pbcm", "share_of_atoms": 0.556, "formation_energy_eV_per_atom": -0.885, "structure_is_from": "Alexandria"}, {"formula": "LaSb", "space_group": "Fm-3m", "share_of_atoms": 0.444, "formation_energy_eV_per_atom": -1.52, "structure_is_from": "the Materials Project"}], "energy_above_that_mixture_meV_per_atom": -18}, "structure": {"cell": {"a": 9.566, "c": 6.278}, "sites": [["La", "6g", 0.3819, 0, 0.25], ["Ti", "2b", 0, 0, 0], ["Sb", "4d", "1/3", "2/3", 0], ["Sb", "6g", 0.7518, 0, 0.25]], "relaxed_in": "r²SCAN+rVV10", "before_relaxation": {"source": "a calculated one from the Materials Project", "space_group": "P6_3/mcm", "cell": {"a": 9.655, "c": 6.263}, "sites": [["La", "6g", 0.3801, 0, 0.25], ["Ti", "2b", 0, 0, 0], ["Sb", "4d", "1/3", "2/3", 0], ["Sb", "6g", 0.753, 0, 0.25]]}}, "notes_on_the_results": {"notes": ["The formation energy is relative to double hcp La, ω-Ti (lower in r²SCAN+rVV10 than its usual form) and rhombohedral Sb.", "The relaxed crystal is itself among the listed phases, one from the Materials Project, and the Materials Project or the COD lists a sample in its space group.", "No lower state came from starting with parallel or opposed spins."]}, "run_times": {"relaxation_and_ground_state": ["r²SCAN+rVV10 single point, 2 runs (18 atoms): 16 s (96 k-points, light settings) and 37 s (36 k-points, spin-polarised) on 4 vCPUs (AMD EPYC).", "r²SCAN+rVV10 single point, 7 runs: from 13 s (18 atoms, 96 k-points, spin-polarised, light settings) to 74 s (36 atoms, 48 k-points, spin-polarised, light settings) on 16 vCPUs (AMD EPYC), summing to 2.9 min.", "r²SCAN+rVV10 relaxation, 2 runs (18 atoms): 19 s (216 k-points, 4 steps) and 56 s (96 k-points, 6 steps) on 16 vCPUs.", "r²SCAN+rVV10 single point with band energies (18 atoms, 112 k-points, bands at 72 k-points): 21 s on 16 vCPUs (AMD EPYC).", "r²SCAN+rVV10 single point with density of states (18 atoms, 45 k-points, 360-point k-mesh for the density of states): 18 s on 16 vCPUs (AMD EPYC).", "r²SCAN+rVV10+SOC single point with density of states (18 atoms, 45 k-points, 360-point k-mesh for the density of states): 56 s on 16 vCPUs (AMD EPYC).", "Together these used 95 vCPU-minutes."]}}